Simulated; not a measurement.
{"title": "HF breaking the last Ge–Ge back bond of (*Ge)GeH₂Cl, with H₂O as the proton's relay, on Ge(111), with one H on each top Ge atom", "sort": "cleavage of the last back bond", "process": "chemical etching, by neutral molecules or atoms in a vacuum, with no ions, light or solvent", "equation": "(*Ge)GeH₂Cl + HF(g) + H₂O(g) → *GeH + GeH₂ClF(g) + H₂O(g)", "notation": "A star marks an atom that is bound to the rest of the solid, a dot a dangling bond, and (g) one molecule or atom in the gas.", "surface": "Ge(111), with one H on each top Ge atom. In place of one H, a further Ge atom with H, H and Cl was bound to the surface.", "molecules": ["HF, hydrogen fluoride", "H₂O, water"], "series": [{"series": "A molecule breaks one of a surface atom's bonds (the etchant: HF; the surface: Ge(111), with one H on each top Ge atom; the site: 1; the bond: to *Ge (a back bond); the atom's end groups: H₂Cl; the atom's bonds to the solid: 1; the added atom: Ge)", "what_changes": "the proton's relay", "here": "H₂O"}, {"series": "A molecule breaks one of a surface atom's bonds (the etchant: HF; the proton's relay: H₂O; the surface: Ge(111), with one H on each top Ge atom; the site: 1; the bond: to *Ge (a back bond); the atom's bonds to the solid: 1; the added atom: Ge)", "what_changes": "the atom's end groups", "here": "H₂Cl"}], "method": {"slab": "The slab was cut from the bulk crystal, with 3 bilayers and an H-capped back. The lowest bilayer and its H are held. For this record DFT relaxed all but the 27 held atoms of the slab's 75 (Ge₅₅H₁₉Cl), in a periodic cell of 12.00 by 12.00 Å at 120° (1.25 nm²) that is 27.5 Å high. The cell's sides and the held atoms' places were set beforehand, with our DFT code, another plane-wave PAW code.", "dft": "Plane-wave PAW DFT in VASP 6.6.1, with a cutoff of 500 eV, a 2×2 mesh of k-points shifted from Γ by 0.5 and 0.5 of a step, Gaussian smearing of 0.01 eV and a dipole correction. Each gas is one molecule in a box, at the same cutoff. The PAW datasets are VASP's Cl_h, F_GW_new, Ge_GW, Ge_d, H_GW and O_GW_new, whose projectors are applied in real space on slabs. Of an element's two, the one with the d shell as valence is for its atoms in the bonds that the search named, those that leave, those bound to N, O or F before the step, and a gas's. Structures were converged on r²SCAN+rVV10's own forces, to 0.045 eV/Å unless a doubt says otherwise, by our optimiser, in which a learned potential only chooses the next point. Each energy is then a single point from a fresh start, with its total moment held at a whole number. Where a closed shell on a slab had orbitals that polarise easily, or a narrow gap, a start with opposed moments was tried too, and a triplet if that won, if the gap was narrow or, in r²SCAN+rVV10, if one atom had filled and empty levels close together. A molecule with a small gap was tried at other total moments. Other methods began from r²SCAN+rVV10's moments, and on a slab kept an open shell's total. The lowest state is given, and that search can miss a lower one. The values in HSE06-D3(BJ), rev-vdW-DF2 and RPBE are such single points on r²SCAN+rVV10's structures, and not those methods' own minima or saddles. RPBE has no dispersion term, so can put a state that dispersion binds, as it does a large adsorbed molecule, far too high. Short launches in RPBE start each run, seed its spins, and print the charges of r²SCAN+rVV10's orbitals, which they then hold still. Their energies and forces, of which VASP can warn, aren't used. HSE06's exact exchange is on VASP's coarser grid (PRECFOCK = Fast), which by an estimate puts about 1% of such cases off by 0.02 to 0.05 eV, or over 10% of a small value.", "search": "Paths were searched with the potential PET-MAD (PET-MAD-S 1.6, learned from r²SCAN without spin), with D3(BJ) added. From 1 choice of reacting atoms it relaxed 179 poses with the bonds half made, tried to climb from 26 of them to saddles, and drove the bonds from 16 other starts, and found 25 paths, repeats included. 5 of the lowest paths were then tried in DFT. Each saddle has a negative curvature in DFT, and was followed down on both sides. A lower path, or another reaction altogether, may exist. Any barrier between the gas and the path's start wasn't searched for in DFT. Beside those counts, a second search from 40 new starts, with another learned potential, offered DFT two further paths. The lowest product was also sought by a second search, from new starts.", "clusters": "A value “on a cluster” is the slab's in HSE06-D3(BJ), plus the named method's less HSE06-D3(BJ)'s on H14ClFGe5O, which is cut from each structure around the reacting atoms, with H on its 9 cut bonds. A gas is its own cluster. Those runs are PySCF's, all-electron and scalar-relativistic (X2C), with density fitting and no counterpoise correction. The functionals are in x2c-TZVPPall with added diffuse functions, and the VV10 and rVV10 terms are evaluated on densities that were converged without them. Whatever the cluster leaves out, such as most of a molecule's binding by dispersion, stays the hybrid's. As a test of the cut, the change from r²SCAN+rVV10 to HSE06-D3(BJ) in the barrier differs by 0.03 eV between cluster and slab, or 2% of that value. In six steps of deposition, ωB97M-V's values on a cluster lay a mean 0.07 eV (6%) from its values on the whole slab in our DFT code, mostly binding more, and 0.19 eV (25%) for one adsorption.", "zero_point_terms": "They are harmonic, from the vibrations of 13 atoms at and around the reacting bonds, with all the others held. DFT's are from central differences of 0.03 Å, which soften the turning of an X–H, so that a free H₂'s or HF's reads up to about 200i cm⁻¹. "}, "known_errors": ["Where 17 saddles from the same search were set against experiments, mostly for small molecules on silicon and metals, r²SCAN+rVV10's energy from the gas was off by 0.38 eV on average (70% of their mean size), and too low in 16. Against seven measured activation energies of eliminations from silanes, halodisilanes and germanes in the gas, r²SCAN+rVV10 with zero-point terms was off by 0.18 eV on average (8%), and missed our mark on the changes between like reactions (0.28 eV off, or about 100% of their mean size). On those molecules ωB97M-V (7%) and CCSD(T) (5%) met our marks. The highest step of one atom's removal didn't predict the measured activation energies of eight whole etches of Si and SiO₂, and missed our mark. Three of those, all by halogens or their atoms, had a stage for which no path to a stable product was found, and the other five were off by 0.8 eV on average (about 80%). These checks, and any counts of repeated searches, are from calculations in our DFT code, another code. The quickest 26 of 28 steps that were searched afresh in both codes had the same sort of outcome, though in one a search found only a part of the path. Their r²SCAN+rVV10 barriers and other energies differed by a mean 0.018 eV (under 2%), and by at most 0.05 eV but for two reaction energies (0.13 and 0.28 eV), whose searches probably found different products. The other 2 weren't compared.", "In a random 44 steps with a whole barrier, a harder search from another seed moved that by a mean 0.04 eV (3%), and lowered no highest saddle by over 0.05 eV, but in two it found only a barrier 0.3 or 0.5 eV (5 or 48%) higher. Of eight with a partial or stray path, it lowered one by 1.05 eV (75% of those barriers' mean). Of 11 with no barrier, it gave a saddle in one. ", "Energies are electronic ones, extrapolated to no smearing, with no zero-point, thermal or entropy terms and no spin–orbit coupling. They hold for this slab and coverage, and the slab's size wasn't varied for this case."], "doubts": ["Some of these results are doubtful; see the notes after them."], "reacting_bonds": {"mechanism_searched": "The reacting Ge atom gains F, and the Ge atom from which it parts gains H. The proton goes by way of H₂O, which takes it and gives up one of its own.", "site_and_mechanism": "by a relay", "bonds_to_form": ["Ge72–F76", "O78–H77", "Ge46–H79"], "bonds_to_break": ["F76–H77", "O78–H79", "Ge72–Ge46"]}, "outcome": "Two saddles were found on the path.", "values": [{"quantity": "barrier", "definition": "The energy of saddle 2 less that of the path's start. It's the path's largest rise from a minimum to a later saddle.", "eV": {"r²SCAN+rVV10": 1.54, "HSE06-D3(BJ)": 1.66, "rev-vdW-DF2": 1.44, "RPBE": 1.55, "ωB97M-V on a cluster": 1.63}, "agreement": "The slab's 3 methods with dispersion span 0.22 eV, or 14% of r²SCAN+rVV10's value.", "zero_point_term_to_add_eV": {"r²SCAN+rVV10": 0.01}}, {"quantity": "saddle's energy from the gas", "definition": "The energy of saddle 2 less that of the reactants apart. It's negative where the saddle lies below the gas's level.", "eV": {"r²SCAN+rVV10": 0.71, "HSE06-D3(BJ)": 0.9, "rev-vdW-DF2": 0.66, "RPBE": 1.17, "ωB97M-V on a cluster": 0.93}, "agreement": "The slab's 3 methods with dispersion agree on the sign, and span 0.24 eV, or 34% of r²SCAN+rVV10's value. RPBE, without dispersion, has the same sign as r²SCAN+rVV10.", "zero_point_term_to_add_eV": {"r²SCAN+rVV10": 0.16}}, {"quantity": "reverse barrier", "definition": "The energy of saddle 2 less that of the path's end. It's the largest such rise on the way back from the path's end.", "eV": {"r²SCAN+rVV10": 1.15, "HSE06-D3(BJ)": 1.15, "rev-vdW-DF2": 1.0, "RPBE": 1.24, "ωB97M-V on a cluster": 1.34}, "agreement": "The slab's 3 methods with dispersion span 0.15 eV, or 13% of r²SCAN+rVV10's value.", "zero_point_term_to_add_eV": {"r²SCAN+rVV10": 0.09}}, {"quantity": "adsorption energy", "definition": "The energy of the path's start less that of the reactants apart. It's negative where the gas binds, before it reacts. Only places near the reacting sites were searched.", "eV": {"r²SCAN+rVV10": -0.83, "HSE06-D3(BJ)": -0.76, "rev-vdW-DF2": -0.78, "RPBE": -0.38, "ωB97M-V on a cluster": -0.71}, "agreement": "The slab's 3 methods with dispersion agree on the sign, and span 0.07 eV, or 8% of r²SCAN+rVV10's value. RPBE, without dispersion, has the same sign as r²SCAN+rVV10.", "zero_point_term_to_add_eV": {"r²SCAN+rVV10": 0.15}}, {"quantity": "reaction energy", "definition": "The energy of the products apart less that of the reactants apart. It's negative where the step releases energy. The surface after was relaxed from this path's end, and may not be in its lowest form.", "eV": {"r²SCAN+rVV10": 0.09, "HSE06-D3(BJ)": 0.35, "rev-vdW-DF2": 0.15, "RPBE": -0.2, "ωB97M-V on a cluster": 0.17}, "agreement": "The slab's 3 methods with dispersion agree on the sign, and span 0.26 eV. RPBE, without dispersion, has the opposite sign to r²SCAN+rVV10.", "zero_point_term_to_add_eV": {"r²SCAN+rVV10": 0.0}}, {"quantity": "reaction energy before anything leaves", "definition": "The energy of the path's end less that of the reactants apart.", "eV": {"r²SCAN+rVV10": -0.44, "HSE06-D3(BJ)": -0.26, "rev-vdW-DF2": -0.34, "RPBE": -0.06, "ωB97M-V on a cluster": -0.42}, "agreement": "The slab's 3 methods with dispersion agree on the sign, and span 0.18 eV, or 41% of r²SCAN+rVV10's value. RPBE, without dispersion, has the same sign as r²SCAN+rVV10.", "zero_point_term_to_add_eV": {"r²SCAN+rVV10": 0.07}}, {"quantity": "desorption energy of what leaves", "definition": "The energy of the products apart less that of the path's end. It includes the surface's relaxation afterwards, and no barrier to it was searched for.", "eV": {"r²SCAN+rVV10": 0.53, "HSE06-D3(BJ)": 0.61, "rev-vdW-DF2": 0.49, "RPBE": -0.14, "ωB97M-V on a cluster": 0.59}, "agreement": "The slab's 3 methods with dispersion agree on the sign, and span 0.12 eV, or 23% of r²SCAN+rVV10's value. RPBE, without dispersion, has the opposite sign to r²SCAN+rVV10.", "zero_point_term_to_add_eV": {"r²SCAN+rVV10": -0.07}}], "rate_constants": {"about": "log₁₀ of rates in s⁻¹ over one saddle at one site, by harmonic transition-state theory. Each takes its method's energies, and r²SCAN+rVV10's quantum vibrations of the atoms that the zero-point terms cover, with those under 50 cm⁻¹ raised to that. The spread is that of the methods with dispersion. It isn't the whole error, since tunnelling, other paths, anharmonic motion and the other atoms' entropy are left out. None is given where a barrier is too low for the theory, or from a molecule that the method binds by under 3kT. They haven't been checked against measurements, and aren't rates of growth or etching.", "tables": [{"of": "From the path's start over saddle 2. The molecule can desorb instead, so this doesn't rank gases by how readily they react.", "rates": [{"celsius": 25, "log10_per_second": {"r²SCAN+rVV10": -15.1, "HSE06-D3(BJ)": -17.1, "rev-vdW-DF2": -13.3, "RPBE": -15.3, "ωB97M-V on a cluster": -16.7}, "spread_in_decades": 3.8}, {"celsius": 250, "log10_per_second": {"r²SCAN+rVV10": -4.1, "HSE06-D3(BJ)": -5.3, "rev-vdW-DF2": -3.1, "RPBE": -4.2, "ωB97M-V on a cluster": -5.0}, "spread_in_decades": 2.2}, {"celsius": 600, "log10_per_second": {"r²SCAN+rVV10": 1.6, "HSE06-D3(BJ)": 1.0, "rev-vdW-DF2": 2.3, "RPBE": 1.6, "ωB97M-V on a cluster": 1.1}, "spread_in_decades": 1.3}]}, {"of": "Backwards from the path's end over saddle 2. The molecule can desorb instead, so this doesn't rank gases by how readily they react.", "rates": [{"celsius": 25, "log10_per_second": {"r²SCAN+rVV10": -10.0, "HSE06-D3(BJ)": -10.0, "rev-vdW-DF2": -7.4, "RPBE": null, "ωB97M-V on a cluster": -13.1}, "spread_in_decades": 5.7}, {"celsius": 250, "log10_per_second": {"r²SCAN+rVV10": -1.3, "HSE06-D3(BJ)": -1.3, "rev-vdW-DF2": 0.2, "RPBE": null, "ωB97M-V on a cluster": -3.1}, "spread_in_decades": 3.3}, {"celsius": 600, "log10_per_second": {"r²SCAN+rVV10": 3.2, "HSE06-D3(BJ)": 3.2, "rev-vdW-DF2": 4.1, "RPBE": null, "ωB97M-V on a cluster": 2.1}, "spread_in_decades": 2.0}]}]}, "notes": ["A separate search over sites and conformers found no product of this equation alone that lies more than 0.05 eV below this path's.", "DFT's first path began at +1.08 eV from the reactants apart in r²SCAN+rVV10, had no saddle, and left the barrier unknown. It then tried the proposed paths that have saddles. This record gives the second path. The first's reaction energy is +0.09 eV."], "states": {"about": "All of these are r²SCAN+rVV10's, unless a key names another method. An atom's number is its place in the cell, and a bonded neighbour is any atom within about 1.3 times the sum of the covalent radii, which at a saddle can be a mere contact. Energies count from the surface before the step, with any arriving gas far away. An imaginary wavenumber is from DFT's curvature along a direction that the optimiser's model gave, so its size is roughly a lower limit. Stiff vibrations are the harmonic ones above 1300 cm⁻¹, of the atoms around the reacting bonds alone. A slab's gap and edges are those of the whole thin slab at its k-points, surface states and underside included, so they aren't the material's own. Those points omit Γ, so they can overstate even the slab's gap, and serve only to compare states. Where a molecule has no bound empty level, its LUMO is a state of its box. The dipole is the whole cell's, and is positive where its positive end is on top. Bader's charges are left out where their basins were doubtful, and on a slab with covalent bonds between like atoms, where their signs can mislead. Hirshfeld's are on another scale, and are usually several times smaller. ", "in_order": [{"state": "the surface before the step", "is": "a minimum", "lengths_Å": {"Ge72–Ge46": 2.42}, "stiff_vibrations_per_cm": [2106, 2128], "bonded_neighbours_Å": {"Ge46": "Ge72 2.42, Ge39 2.44, Ge40 2.44, Ge37 2.44", "Ge72": "H73 1.53, H74 1.53, Cl75 2.18, Ge46 2.42"}, "hirshfeld_charges_e": {"Ge46": 0.0, "Ge72": 0.23}, "gap_eV": {"r²SCAN+rVV10": 1.49, "HSE06-D3(BJ)": 1.82}, "band_edges_from_the_vacuum_eV": {"r²SCAN+rVV10": {"highest_filled": -4.93, "lowest_empty": -3.44}, "HSE06-D3(BJ)": {"highest_filled": -5.11, "lowest_empty": -3.29}}, "dipole_e_Å": -0.17}, {"state": "the first arriving gas", "is": "a molecule of HF", "lengths_Å": {"F76–H77": 0.92}, "stiff_vibrations_per_cm": [4055], "bonded_neighbours_Å": {"F76": "H77 0.92", "H77": "F76 0.92"}, "hirshfeld_charges_e": {"F76": -0.22, "H77": 0.22}, "homo_lumo_gap_eV": {"r²SCAN+rVV10": 9.72, "HSE06-D3(BJ)": 10.73}}, {"state": "the second arriving gas", "is": "a molecule of H₂O", "lengths_Å": {"O78–H79": 0.96}, "stiff_vibrations_per_cm": [1629, 3778, 3882], "bonded_neighbours_Å": {"O78": "H79 0.96, H80 0.96", "H79": "O78 0.96"}, "hirshfeld_charges_e": {"O78": -0.31, "H79": 0.15}, "homo_lumo_gap_eV": {"r²SCAN+rVV10": 7.19, "HSE06-D3(BJ)": 7.95}}, {"state": "the path's start", "is": "a minimum", "energy_eV": -0.83, "lengths_Å": {"Ge72–F76": 4.2, "O78–H77": 1.58, "Ge46–H79": 4.94, "F76–H77": 0.96, "O78–H79": 0.97, "Ge72–Ge46": 2.42}, "stiff_vibrations_per_cm": [1633, 2105, 2131, 3223, 3586, 3821], "bonded_neighbours_Å": {"Ge46": "Ge72 2.42, Ge40 2.44, Ge39 2.44, Ge37 2.45", "Ge72": "H73 1.53, H74 1.53, Cl75 2.21, Ge46 2.42", "F76": "H77 0.96", "H77": "F76 0.96", "O78": "H80 0.96, H79 0.97", "H79": "O78 0.97"}, "hirshfeld_charges_e": {"Ge46": 0.0, "Ge72": 0.24, "F76": -0.23, "H77": 0.12, "O78": -0.22, "H79": 0.12}, "gap_eV": {"r²SCAN+rVV10": 1.48, "HSE06-D3(BJ)": 1.82}, "dipole_e_Å": -0.11}, {"state": "saddle 1", "is": "a saddle", "energy_eV": 0.63, "lengths_Å": {"Ge72–F76": 1.9, "O78–H77": 1.1, "Ge46–H79": 3.8, "F76–H77": 1.27, "O78–H79": 0.99, "Ge72–Ge46": 2.71}, "angles_deg": {"H77–F76–Ge72": 125, "Ge46–Ge72–F76": 84, "F76–H77–O78": 174, "H79–O78–H77": 111, "O78–H79–Ge46": 90, "Ge72–Ge46–H79": 73}, "stiff_vibrations_per_cm": [1589, 1659, 1804, 2068, 2137, 3102, 3223], "bonded_neighbours_Å": {"Ge46": "Ge39 2.46, Ge40 2.46, Ge37 2.47, Ge72 2.71", "Ge72": "H73 1.53, H74 1.53, F76 1.90, Cl75 2.22, Ge46 2.71", "F76": "Ge72 1.90", "H77": "O78 1.10", "O78": "H79 0.99, H80 1.00, H77 1.10", "H79": "O78 0.99"}, "hirshfeld_charges_e": {"Ge46": -0.05, "Ge72": 0.33, "F76": -0.17, "H77": 0.14, "O78": -0.1, "H79": 0.15}, "gap_eV": {"r²SCAN+rVV10": 1.46, "HSE06-D3(BJ)": 1.79}, "dipole_e_Å": -0.41}, {"state": "intermediate 1", "is": "a minimum", "energy_eV": 0.61, "lengths_Å": {"Ge72–F76": 1.82, "O78–H77": 1.04, "Ge46–H79": 3.6, "F76–H77": 1.41, "O78–H79": 1.01, "Ge72–Ge46": 3.06}}, {"state": "saddle 2", "is": "a saddle", "energy_eV": 0.71, "lengths_Å": {"Ge72–F76": 1.82, "O78–H77": 1.04, "Ge46–H79": 2.69, "F76–H77": 1.41, "O78–H79": 0.99, "Ge72–Ge46": 3.24}, "angles_deg": {"H77–F76–Ge72": 125, "Ge46–Ge72–F76": 82, "F76–H77–O78": 170, "H79–O78–H77": 104, "O78–H79–Ge46": 124, "Ge72–Ge46–H79": 75}, "imaginary_wavenumber_per_cm": 235, "stiff_vibrations_per_cm": [1600, 1672, 2181, 2236, 2516, 2884, 3325], "bonded_neighbours_Å": {"Ge46": "Ge37 2.47, Ge40 2.48, Ge39 2.48", "Ge72": "H73 1.51, H74 1.51, F76 1.82, Cl75 2.15", "F76": "Ge72 1.82", "H77": "O78 1.04", "O78": "H79 0.99, H80 1.01, H77 1.04", "H79": "O78 0.99"}, "hirshfeld_charges_e": {"Ge46": -0.11, "Ge72": 0.4, "F76": -0.18, "H77": 0.14, "O78": -0.08, "H79": 0.16}, "gap_eV": {"r²SCAN+rVV10": 1.44, "HSE06-D3(BJ)": 1.77}, "dipole_e_Å": 0.1}, {"state": "the path's end", "is": "a minimum", "energy_eV": -0.44, "lengths_Å": {"Ge72–F76": 1.76, "O78–H77": 0.97, "Ge46–H79": 1.54, "F76–H77": 1.9, "O78–H79": 2.59, "Ge72–Ge46": 3.95}, "stiff_vibrations_per_cm": [1642, 2065, 2174, 2210, 3684, 3831], "bonded_neighbours_Å": {"Ge46": "H79 1.54, Ge40 2.43, Ge39 2.43, Ge37 2.44", "Ge72": "H74 1.52, H73 1.52, F76 1.76, Cl75 2.13", "F76": "Ge72 1.76", "H77": "O78 0.97", "O78": "H80 0.96, H77 0.97", "H79": "Ge46 1.54"}, "hirshfeld_charges_e": {"Ge46": 0.06, "Ge72": 0.43, "F76": -0.22, "H77": 0.11, "O78": -0.29, "H79": -0.06}, "gap_eV": {"r²SCAN+rVV10": 1.48, "HSE06-D3(BJ)": 1.82}, "dipole_e_Å": -0.15}, {"state": "the surface after the step", "is": "a minimum", "lengths_Å": {"Ge46–H79": 1.54}, "stiff_vibrations_per_cm": [2038], "bonded_neighbours_Å": {"Ge46": "H79 1.54, Ge39 2.44, Ge40 2.44, Ge37 2.44", "H79": "Ge46 1.54"}, "hirshfeld_charges_e": {"Ge46": 0.05, "H79": -0.06}, "gap_eV": {"r²SCAN+rVV10": 1.49, "HSE06-D3(BJ)": 1.82}, "band_edges_from_the_vacuum_eV": {"r²SCAN+rVV10": {"highest_filled": -4.69, "lowest_empty": -3.2}, "HSE06-D3(BJ)": {"highest_filled": -4.87, "lowest_empty": -3.05}}, "dipole_e_Å": 0.0}, {"state": "the first leaving gas", "is": "a molecule of GeH₂ClF", "lengths_Å": {"Ge72–F76": 1.73}, "stiff_vibrations_per_cm": [2177, 2200], "bonded_neighbours_Å": {"Ge72": "H73 1.52, H74 1.52, F76 1.73, Cl75 2.13", "F76": "Ge72 1.73"}, "hirshfeld_charges_e": {"Ge72": 0.46, "F76": -0.25}, "homo_lumo_gap_eV": {"r²SCAN+rVV10": 6.98, "HSE06-D3(BJ)": 7.77}}, {"state": "the second leaving gas", "is": "a molecule of H₂O", "lengths_Å": {"O78–H77": 0.96}, "stiff_vibrations_per_cm": [1632, 3778, 3882], "bonded_neighbours_Å": {"H77": "O78 0.96", "O78": "H80 0.96, H77 0.96"}, "hirshfeld_charges_e": {"H77": 0.15, "O78": -0.31}, "homo_lumo_gap_eV": {"r²SCAN+rVV10": 7.2, "HSE06-D3(BJ)": 7.96}}]}, "structures": {"about": "Positions in Å of the reacting groups and the atoms that hold them, with the vacuum along +z. The minima and saddles are r²SCAN+rVV10's. The slab is periodic in its plane, so two bonded atoms may be printed a cell apart.", "the path's start": "Ge37 1.99 8.08 14.06; Ge39 4.01 4.59 14.03; Ge40 6.01 8.09 14.06; Ge46 4.01 6.91 14.81; Ge72 4.02 6.61 17.21; H73 4.96 5.50 17.69; H74 2.64 6.45 17.84; Cl75 4.84 8.40 18.20; F76 7.75 4.75 17.71; H77 7.67 5.53 18.26; O78 7.53 6.85 19.13; H79 6.73 7.36 18.90; H80 8.26 7.45 19.00", "saddle 1": "Ge37 2.08 8.05 14.08; Ge39 4.00 4.69 14.10; Ge40 5.93 8.04 14.08; Ge46 4.00 6.92 15.13; Ge72 3.06 6.90 17.67; H73 2.35 5.61 17.27; H74 2.51 8.31 17.43; Cl75 2.65 6.80 19.85; F76 4.89 6.77 18.13; H77 5.77 7.65 17.89; O78 6.61 8.34 17.71; H79 6.32 9.12 17.18; H80 7.26 7.83 17.14", "saddle 2": "Ge37 2.09 8.04 14.08; Ge39 4.00 4.72 14.11; Ge40 5.90 8.04 14.03; Ge46 4.01 6.95 15.20; Ge72 2.62 6.64 18.11; H73 2.31 5.42 17.28; H74 2.36 8.08 17.72; Cl75 1.73 6.34 20.05; F76 4.35 6.52 18.64; H77 5.44 7.20 18.05; O78 6.13 7.85 17.63; H79 5.63 8.27 16.89; H80 6.88 7.36 17.17", "the path's end": "Ge37 2.01 8.08 14.09; Ge39 4.01 4.61 14.04; Ge40 6.01 8.09 14.10; Ge46 4.01 6.91 14.83; Ge72 2.07 6.88 18.27; H73 1.99 5.55 17.54; H74 2.07 8.19 17.51; Cl75 0.57 6.95 19.79; F76 3.59 6.83 19.16; H77 5.14 7.63 18.40; O78 5.78 8.09 17.83; H79 4.03 6.85 16.37; H80 6.37 8.53 18.45"}, "notes_on_the_results": {"doubts": ["One of the potential's lowest adsorbed complexes reacted as DFT relaxed it, by this step or another, so there may be a way with no barrier."]}, "run_times": ["relaxations with the learned potential PET-MAD and D3(BJ) (75 atoms): 45 s on 8 vCPUs (Intel Xeon).", "search for the step's paths with the learned potential PET-MAD and D3(BJ) (80 atoms): 2,959 s on 16 vCPUs (Intel Xeon).", "starts for a second search with the learned potential PET-MAD and D3(BJ) (80 atoms): 295 s on 8 vCPUs (AMD EPYC).", "searches for saddles and their ends with a learned potential, and not DFT (80 atoms): 124 s on one shared H100.", "single points on a second search's paths with the learned potential PET-MAD and D3(BJ) (80 atoms): 64 s on 4 vCPUs (Intel Xeon).", "search for the lowest product with the learned potential PET-MAD and D3(BJ), 2 runs (77 to 80 atoms): 86 to 126 s each on 16 vCPUs (AMD EPYC, Intel Xeon).", "first guesses at the step's saddles with the learned potential PET-MAD and D3(BJ) (77 atoms): 231 s on 16 vCPUs (AMD EPYC).", "relaxations with a learned potential, and not DFT (72 atoms): 8 s on one shared H100.", "checks of the proposed structures with the learned potential PET-MAD and D3(BJ) (77 atoms): 35 s on 8 vCPUs (Intel Xeon).", "single points of a molecule or a capped cluster in HSE06-D3(BJ), ωB97M-V, r²SCAN+rVV10, in a triple-zeta basis, in PySCF, 6 runs (2 to 17 atoms): 10 to 188 s each on 8 vCPUs (AMD EPYC, Intel Xeon).", "single points of a molecule or a capped cluster in HSE06-D3(BJ), ωB97M-V, r²SCAN+rVV10, in a triple-zeta basis, in PySCF, 4 runs (22 atoms): 124 to 177 s each on 16 vCPUs (AMD EPYC, Intel Xeon)."]}